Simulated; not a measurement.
{"formula": "ZnGa2Te2Se2", "space_group": "P1", "property": "effective masses", "method": {"name": "r²SCAN+rVV10 without spin–orbit coupling or phonons, as the bare bands' conductivity masses, averaged over each edge's carriers at 300 K", "program": "The DFT code and BoltzTraP2 26.3.1", "known_error": "In our tests against HSE06 with spin–orbit coupling, r²SCAN's mean masses were 8% off for the electrons of 12 semiconductors and 13% off for the holes of nine, which were mostly too light."}, "notes": ["A carrier's mass is the harmonic mean over directions.", "The distance to the next band is the least at one k-point, among the states within 0.1 eV of the edge.", "Spin–orbit coupling on its heavy atoms can change the masses markedly.", "The remaining notes are on the crystal's structure and ground state.", "The gap in r²SCAN+rVV10 is typically 20 to 30% too narrow, by our tests.", "With spin–orbit coupling a gap in r²SCAN+rVV10 is usually too narrow, so it needn't be nearer the real one than the gap without."], "values": {"electron_mass_mₑ": 0.2, "electron_masses_by_direction_mₑ": {"at 9° from [1−11]": 0.17, "at 16° from [1−1−1]": 0.19, "at 6° from [111]": 0.29}, "electron_density_of_states_mass_mₑ": 0.25, "effective_density_of_conduction_states_at_300_K_per_cm3": 3.2e+18, "conduction_bottom_at": "Γ", "distance_to_the_next_conduction_band_eV": 0.32, "hole_mass_mₑ": 0.47, "hole_masses_by_direction_mₑ": {"at 18° from [01−1]": 0.2, "at 2° from a": 0.89, "at 18° from the normal to the ac plane": 6.3}, "hole_density_of_states_mass_mₑ": 1.2, "effective_density_of_valence_states_at_300_K_per_cm3": 3.3e+19, "valence_top_at": "Γ", "distance_to_the_next_valence_band_eV": 0.1}, "structure": {"cell": {"a": 5.717, "b": 5.787, "c": 6.928, "alpha": 113.6, "beta": 113.98, "gamma": 90.07}, "sites": [["Zn", "1a", 0, 0, 0], ["Ga", "1a", 0.2722, 0.7675, 0.4973], ["Ga", "1a", 0.4993, 0.535, 0.9952], ["Te", "1a", 0.0995, 0.1506, 0.7246], ["Te", "1a", 0.868, 0.3905, 0.2714], ["Se", "1a", 0.3942, 0.9025, 0.2544], ["Se", "1a", 0.6319, 0.6291, 0.7386]], "relaxed_in": "r²SCAN+rVV10", "starting_structure": "a calculated one from the Open Quantum Materials Database"}, "ground_state": {"method": "r²SCAN+rVV10", "program": "dft", "energy_above_hull_meV_per_atom": 15, "magnetic_order": "none"}, "run_times": {"this_property": ["r²SCAN+rVV10 single point with band energies, 5 runs (7 atoms, 4×4×4 k-mesh): from 12 s (bands at 148 k-points) to 18 s (bands at 288 k-points) on 16 vCPUs (AMD EPYC), summing to 77 s.", "r²SCAN+rVV10 single point with band energies (7 atoms, 4×4×4 k-mesh, bands at 1 k-point): 11 s on 4 vCPUs (AMD EPYC).", "BoltzTraP2, band interpolation and Boltzmann transport (7 atoms, 5 bands, 665 irreducible k-points): 10 s on 4 vCPUs (Intel Xeon).", "Together these used 22 vCPU-minutes."]}}